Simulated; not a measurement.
{"formula": "Li2HgSiTe4", "space_group": "I-42m", "property": "spin–orbit splittings at the band edges", "method": {"name": "r²SCAN with spin–orbit coupling", "program": "dft", "known_error": "In our tests on 11 semiconductors with no atom heavier than tellurium, r²SCAN's split-off energies were typically 5% under the measured ones (in Carrier and Wei, arXiv:cond-mat/0403409), while its gaps are usually too narrow, and its spin splittings have had only one test against measurement (Sakano et al., arXiv:1205.3005)."}, "notes": ["The bands, and so the gap, were made self-consistent with spin–orbit coupling, with no atom moved.", "Coordinates of k are in the reciprocal axes of the conventional cell.", "The remaining notes are on the crystal's structure and ground state.", "Without spin–orbit coupling, a narrow gap in r²SCAN+rVV10 of a compound of Sb, Te, Hg or Tl can be too wide as well as too narrow.", "With spin–orbit coupling a gap in r²SCAN+rVV10 is usually too narrow, so it needn't be nearer the real one than the gap without."], "structure": {"cell": {"a": 6.192, "c": 12.497}, "sites": [["Li", "4d", 0, 0.5, 0.25], ["Hg", "2a", 0, 0, 0], ["Si", "2b", 0, 0, 0.5], ["Te", "8i", 0.226, 0.226, 0.3753]], "relaxed_in": "r²SCAN+rVV10", "starting_structure": "a calculated one, made by putting other elements into a structure from the Materials Project or the Crystallography Open Database and relaxing it with the learned potential PET-OMat"}, "values": {"r²SCAN_gap_without_the_coupling_eV": 1.2, "r²SCAN_gap_with_the_coupling_eV": 0.96, "valence_top_at": "near k = (0.01, 0.01, 0)", "conduction_bottom_at": "near k = (0.01, 0.01, 0)", "valence_split_off_energy_eV": 0.8, "valence_spin_splitting_meV": 6, "valence_spin_splitting_coefficient_α_eV_Å": 0.31, "conduction_spin_splitting_meV": 0, "conduction_spin_splitting_coefficient_α_eV_Å": 0.25}, "ground_state": {"method": "r²SCAN+rVV10", "program": "dft", "energy_above_hull_meV_per_atom": 12, "magnetic_order": "none"}, "notes_on_the_results": {"notes": ["Without the coupling, the valence edge at Γ has three levels within 150 meV. With it, the second pair of levels there lies 93 meV lower than the first, and the third 855 meV lower. That fits one threefold level which the crystal field has split, with a split-off energy of 799 meV, though the levels' orbitals weren't examined.", "Without the coupling, the conduction edge isn't a threefold level that lies clear of the other bands, so it gets no split-off energy.", "Spins at the valence edge: the band's two branches lie 6.2 meV apart. The edge lies 0.010 Å⁻¹ from Γ, where time reversal makes them meet, and 1.4 meV higher than the band there. Near Γ they part by 2αk, with a linear coefficient α of 0.31 eV Å across [0 0 1] and next to nothing along it. The two branches carry next to no spin.", "Spins at the conduction edge: the band's two branches lie within 1 meV of each other. Near Γ they part by 2αk, with a linear coefficient α of 0.25 eV Å across [0 0 1] and next to nothing along it. The spins turn the opposite way to k as k goes round the point, in Dresselhaus's pattern. Their component along any one axis makes up at most 50% of their squared length, with each direction of k weighted by its splitting squared. Rashba's pattern makes up 0% of the spins' squared length, with the same weights."]}, "run_times": {"this_property": ["r²SCAN single point, 2 runs (8 atoms): 5 s (36 k-points) and 7 s (144 k-points) on 4 vCPUs (AMD EPYC).", "r²SCAN single point with band energies, 3 runs (8 atoms, 36 k-points): from 7 s (bands at 27 k-points) to 9 s (bands at 49 k-points) on 4 vCPUs, summing to 24 s.", "r²SCAN+SOC single point with band energies (8 atoms, 36 k-points, with a search for the band edges over many further k-points): 23 s on 16 vCPUs (Intel Xeon).", "Together these used 8.5 vCPU-minutes."]}}